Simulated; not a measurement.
{"formula": "Yb2TeO6", "space_group": "P321", "property": "refractive index and optical absorption", "method": {"name": "r²SCAN by independent particles, moved to HSE06's gap, without excitons, local fields, phonons or spin–orbit coupling", "program": "dft", "known_error": "We have no test on compounds of ytterbium, and in our tests on 54 other crystals with direct gaps over 1.2 eV, it missed the refractive index measured below the gap by 3% on average."}, "notes": ["Spin–orbit coupling, which is left out, splits a partly filled f shell, and may change the gap and this spectrum markedly.", "The onsets share the error of HSE06's gap. We have no test on such magnets, and in our tests on 44 magnetic insulators of 3d metals HSE06 missed the measured gap by 0.7 eV on average.", "The remaining notes are on the crystal's structure and ground state.", "A real form can lie above another if it is made at high pressure or temperature. DFT can also misrank two forms, as r²SCAN puts rutile above anatase, and hcp Co above bcc.", "r²SCAN binds trivalent Yb too weakly, by about 0.6 eV for each Yb atom beyond its usual error, and divalent YbCl₂ by 0.4, in our tests against measurement. It also puts Yb's filled 4f levels too high, which narrows the gap of a compound of divalent Yb or closes it.", "The ground state's band edges weren't searched for again with spin–orbit coupling, so its gap with that may be too wide. The ground state's two gaps alone don't show whether spin–orbit coupling has inverted the bands.", "Beside the open 4f shell of trivalent Ce, Eu or Yb, the gap in r²SCAN usually opens at the 4f levels, and was 4 to 8 times too narrow in our tests on five oxides.", "With spin–orbit coupling a gap in r²SCAN is usually too narrow, unless the bands are inverted, so it needn't be nearer the real one than the gap without.", "r²SCAN can choose the wrong magnetic order, or give one to a crystal that really has none."], "caution": "Some of these results are doubtful; see the notes after them.", "structure": {"cell": {"a": 9.014, "c": 5.074}, "sites": [["Yb", "3e", 0.3765, 0, 0], ["Yb", "3f", 0.7141, 0, 0.5], ["Te", "1a", 0, 0, 0], ["Te", "2d", "1/3", "2/3", 0.499], ["O", "6g", 0.0799, 0.2013, 0.2135], ["O", "6g", 0.1316, 0.589, 0.2845], ["O", "6g", 0.2233, 0.463, 0.7149]], "relaxed_in": "r²SCAN", "starting_structure": "a calculated one from the Materials Project"}, "values": {"refractive_index_at_long_wavelengths": 1.8, "electronic_permittivity": 3.25, "refractive_index_at_589_nm": 1.82, "refractive_index_at_589_nm_by_polarisation": {"across c": 1.83, "along c": 1.81}, "birefringence_at_long_wavelengths": 0.023, "birefringence_at_589_nm": 0.024, "abbe_number": 55, "onset_of_direct_absorption_at_1_per_μm_eV": 4.66, "onset_above_band_gap_eV": 0.07, "onset_of_direct_absorption_at_10_per_μm_eV": 4.69, "direct_absorption_at_589_nm_per_μm": 0, "efficiency_of_an_ideal_solar_cell_0.5_μm_thick_by_direct_absorption_percent": 0.0}, "ground_state": {"method": "r²SCAN", "program": "dft", "energy_above_hull_meV_per_atom": 6, "magnetic_order": "ferromagnetic", "kind_of_order_is_decided_in_this_method": false}, "notes_on_the_results": {"notes": ["The shift to HSE06's gap, of 3.98 eV, is probably set by d or f levels. It would then be false for the other transitions, and this spectrum far from the real one.", "Every transition is moved up by 3.98 eV, which makes the least direct gap 4.66 eV, as in HSE06. The band gap in HSE06 is 4.60 eV, and without a phonon or the flip of a spin nothing is absorbed between the two.", "The transition across r²SCAN's least direct gap, at A, is forbidden or nearly so: its Kane energy 2|p|²/m is under 0.01 eV. No transition at that point up to 3.0 eV higher has a mean Kane energy of 1 eV. But absorption is strong just above that gap, so the transition across the least direct gap doesn't describe the edge.", "Up to 12 eV, the mean ε₂, smoothed by 0.1 eV, has peaks of 0.94 at 4.8 eV, 0.93 at 5.8 eV, 0.57 at 7.1 eV and 1.6 at 9.4 eV.", "The shift exceeds the gap that it corrects, so the strength of the absorption near the edge is uncertain. Where that absorption is strong, the index is uncertain too, even at long wavelengths. In a magnet one shift for all transitions is crude, and those within an ion's own shell, which colour many such crystals, are missing. If p, d or f levels of Te form a band edge, spin–orbit coupling mixes them, which can brighten a weak or forbidden transition, though not one that parity forbids. r²SCAN misplaces the f levels of Yb, so the transitions from or to them are unreliable.", "The remaining notes are on the crystal's structure and ground state.", "The crystal lies 6 meV per atom above another structure of this formula, one built by analogy with a form of Tm₂TeO₆, in space group P2_12_12_1.", "The magnetic order is undecided, since the lowest states are too close to rank with confidence."]}, "run_times": {"this_property": ["HSE06 single point with band energies (27 atoms, 36 k-points, bands at 5 k-points, spin-polarised): 20 min on 32 vCPUs (AMD EPYC).", "r²SCAN single point with independent-particle optics, 2 runs (27 atoms, 128 k-points, spin-polarised): 7.3 min (1 k-point for the optics, 65 empty bands) and 48 min (108 empty bands, k·p interpolation between the k-points) on 16 vCPUs (AMD EPYC).", "Together these used 26 vCPU-hours."]}}